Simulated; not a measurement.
{"formula": "Ba3Pd2Ga2", "space_group": "Immm", "property": "plasma frequency and Fermi velocity", "method": {"name": "r²SCAN", "program": "Our DFT code and BoltzTraP2 26.3.1", "known_error": "In our tests on 28 metals, its plasma frequencies missed the measured ones by 13% in the median and were mostly too high, most of all in the magnets Fe and FeSn, at 1.7 and 2.6 times the measured."}, "notes": ["BoltzTraP2 interpolated the bands from 484 irreducible k-points. The sums over the Fermi surface are at 300 K, without spin–orbit coupling. The plasma frequency is Drude's, unscreened. All electrons are taken to have one mean free path λ, which isn't calculated. Correlations that make electrons heavier are left out."], "structure": {"cell": {"a": 4.607, "b": 4.994, "c": 18.27}, "sites": [["Ba", "2a", 0, 0, 0], ["Ba", "4j", 0.5, 0, 0.189], ["Pd", "4j", 0.5, 0, 0.3676], ["Ga", "4i", 0, 0, 0.4311]], "relaxed_in": "r²SCAN", "starting_structure": "a calculated one from the Alexandria database"}, "values": {"plasma_frequency_eV": 2.71, "rms_fermi_velocity_1e5_m_per_s": 4.3, "resistivity_times_mean_free_path_1e-16_ohm_m2": 33.2, "lowest_plasma_frequency_eV": 1.89, "highest_plasma_frequency_eV": 3.77, "resistivity_times_mean_free_path_along_best_axis_1e-16_ohm_m2": 20.5, "resistivity_times_mean_free_path_along_worst_axis_1e-16_ohm_m2": 50.7}, "ground_state": {"method": "r²SCAN", "program": "our DFT code", "energy_above_hull_meV_per_atom": 48, "magnetic_order": "none"}, "repeats": [{"of": "a sum over the Fermi surface", "report": ["Fermi surface at 300 K, on the structure that our DFT code relaxed, by BoltzTraP2 on VASP's bands in r²SCAN without spin–orbit coupling.", "The plasma frequency is 3.77 eV along a, 2.07 along c and 1.89 along b, with a root mean square of 2.71. The root-mean-square velocity is 4.30 × 10⁵ m/s. On its own k-mesh and at 300 K, this sum has 0.46 states per eV and atom at the Fermi level.", "With one mean free path for all electrons, the resistivity times that path is 20.5 × 10⁻¹⁶ Ω m² along a, 46.1 along b and 50.8 along c, with a harmonic mean of 33.3.", "Each run chooses its own uniform k-mesh, which here has 3,087 points, so part of any difference from another run may be the mesh's."], "run_times": {"this_calculation": ["BoltzTraP2, band interpolation and Boltzmann transport, 3 runs (7 atoms, 5 bands): from 3 s (73 irreducible k-points) to 4 s (484 irreducible k-points) on 4 vCPUs (AMD EPYC), summing to 10 s."]}}], "notes_on_the_results": {"notes": ["The plasma frequency is 3.77 eV along a, 2.07 along c and 1.89 along b, with a root mean square of 2.71. On their own k-mesh, these sums have 0.46 states per eV and atom at the Fermi level.", "The resistivity times λ is 20.5 × 10⁻¹⁶ Ω m² along a, 46.0 along b and 50.7 along c, with a harmonic mean of 33.2."]}, "run_times": {"this_property": ["Our DFT code, r²SCAN single point with band energies (7 atoms, 243 k-points, bands at 73 k-points): 18 s on 4 vCPUs (AMD EPYC).", "Our DFT code, r²SCAN single point with band energies, 4 runs (7 atoms, 243 k-points): from 9 s (bands at 192 k-points) to 12 s (bands at 320 k-points) on 16 vCPUs (AMD EPYC), summing to 44 s.", "BoltzTraP2, band interpolation and Boltzmann transport, 3 runs (7 atoms, 5 bands): from 4 s (73 irreducible k-points) to 4 s (484 irreducible k-points) on 4 vCPUs (AMD EPYC), summing to 12 s.", "Together these used 14 vCPU-minutes."]}}